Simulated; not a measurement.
{"formula": "Mg3HgSe4", "space_group": "P-43m", "property": "point defect", "of": {"defect": "Al on Mg's site"}, "method": {"name": "HSE06 supercell at one k-point, with the atoms held where r²SCAN+rVV10 left them after a search in PBEsol, and corrected for its size", "program": "VASP 6.6.1, with our DFT code for the band gap and the permittivities, and pydefect 0.10.1 for the correction"}, "notes": ["Charges from +1 to −1 were calculated, in a supercell of 48 atoms whose images lie 10.4 Å apart. There, at one mean-value k-point, away from Γ, VASP relaxed eight defect structures with PBEsol, and then, with r²SCAN+rVV10, the best at each charge that the defect held. A relaxation stops, often at its first step in the second functional, once it is predicted to gain under 4 meV more in the first or 8 meV in the second, and that gain is counted. One that runs out of steps may have up to 50 meV left. The size correction (after Kumagai and Oba) uses a static permittivity of 9.2.", "Only the nearest neighbours are listed, so longer bonds may be left out.", "A shallow level's depth isn't the hybrid's own, since the model takes its mass and permittivity from the study in r²SCAN.", "The remaining notes are on the crystal's structure and ground state.", "The gap in r²SCAN+rVV10 is typically 20 to 30% too narrow, by our tests.", "With spin–orbit coupling a gap in r²SCAN+rVV10 is usually too narrow, so it needn't be nearer the real one than the gap without."], "caution": "Some of these results are doubtful; see the notes after them.", "values": {"host_band_gap_eV": 2.33, "stable_charges": [1, 0], "transition_levels": [{"charges": "+1/0", "above_valence_band_eV": 2.3, "below_conduction_band_eV": 0.03, "kind": "shallow donor"}]}, "structure": {"cell": {"a": 5.979}, "sites": [["Mg", "3c", 0, 0.5, 0.5], ["Hg", "1a", 0, 0, 0], ["Se", "4e", 0.2575, 0.2575, 0.2575]], "relaxed_in": "r²SCAN+rVV10", "starting_structure": "a calculated one, made by putting other elements into a structure from the Materials Project or the Crystallography Open Database and relaxing it with the learned potential PET-OMat"}, "ground_state": {"method": "r²SCAN+rVV10", "program": "our DFT code", "energy_above_hull_meV_per_atom": 31, "magnetic_order": "none"}, "notes_on_the_results": {"notes": ["VASP then ran HSE06 on two of the defect's structures and on the perfect cell, with the atoms held. Those are the states that were stable in r²SCAN or might become so, and the hybrid hasn't tested any other charge. The valence-band top is the perfect cell's highest level, moved by r²SCAN's step from its k-point to the true top, and the gap of 2.3 eV is HSE06's by our DFT code. These values leave out spin–orbit coupling, which narrows the ground state's gap by 0.12 eV.", "As the Fermi level rises through the gap, the defect's charge goes from +1 to 0. (+1/0) is shallow: no deeper state of its electron was found, and a hydrogen-like model with a calculated band mass of 0.18 free-electron masses binds it by roughly 0.029 eV. No negative state was found to be stable in the gap.", "Counting from the valence-band top, the study from r²SCAN+rVV10's energies, in the same gap, has (+1/0) shallow, about 0.029 eV from the conduction-band bottom by a hydrogen-like model.", "At a charge of +1, it has 4 Se at 2.42 Å, where Mg had 4 Se at 2.56 Å.", "In HSE06 some of the charge is in a band at a charge of 0, so that state is left out.", "At a charge of −1 the extra electrons spread widely from each of the search's usual starting structures that settled in PBEsol, whose conduction band lies too low. So two distorted starting structures were relaxed again at a k-point where that band lies 0.24 eV higher. The lowest structure that kept those electrons localised was relaxed in r²SCAN+rVV10 at the usual k-point, and kept them there too.", "These further numbers aren't settled. A state at a charge of 0 isn't counted, since some of the charge is in a band. If it is counted, then by HSE06's own states, at +1 and 0, (+1/0) lies 0.76 eV inside the conduction band. The energy of so spread an electron depends on the cell. At its one k-point, the perfect crystal's lowest empty level lies 1.14 eV above the conduction-band bottom, and the electron gains up to 0.10 eV by exchange with itself.", "Another form of this crystal is 1 meV per atom lower, so this one may be unstable to a distortion that this supercell can't hold."], "on_the_method": {"known_error": "Twenty donors' levels were 0.13 eV from measured ones on average, but the eight deeper than 0.1 eV were 0.3 off and the worst 1.2."}}, "run_times": {"this_property": ["Our DFT code, r²SCAN single point, 2 runs (8 atoms): 7 s (54 k-points) and 8 s (256 k-points) on 4 vCPUs.", "Our DFT code, r²SCAN single point with band energies, 2 runs (8 atoms, 54 k-points): 6 s (bands at 2 k-points) and 9 s (bands at 19 k-points) on 4 vCPUs.", "Our DFT code, HSE06 single point (8 atoms, 54 k-points): 16 s on 16 vCPUs (AMD EPYC).", "Our DFT code, r²SCAN single point with band energies (8 atoms, 5×5×5 k-mesh, bands at 4 k-points): 8 s on 4 vCPUs (Intel Xeon 6975P-C).", "Our DFT code, r²SCAN DFPT Γ-point phonons, permittivity and Born charges with their ground state (8 atoms, 5×5×5 k-mesh, further k-points of its own for the field's response): 93 s on 4 vCPUs (Intel Xeon 6975P-C).", "pydefect, finite-size charge corrections, 16 runs: 2 to 4 s each on 4 vCPUs (AMD EPYC), summing to 44 s.", "Its runs, timed or not, include those on the perfect crystal, and the semilocal search for the defect's structures."]}}